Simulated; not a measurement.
{"formula": "Zn2SiO4", "space_group": "Pnma", "property": "refractive index and optical absorption", "method": {"name": "r²SCAN by independent particles, moved to HSE06's gap, without excitons, local fields, phonons or spin–orbit coupling", "program": "dft", "known_error": "In our tests on 54 crystals with direct gaps over 1.2 eV, it missed the refractive index measured below the gap by 3% on average, while Abbe numbers were about a quarter too high, and absorption near the edge was often only half the measured."}, "notes": ["The remaining notes are on the crystal's structure and ground state.", "The measured crystal that matches it was made under high pressure, and may be only metastable at normal pressure.", "A real form can lie above another if it is made at high pressure or temperature. DFT can also misrank two forms, as r²SCAN puts rutile above anatase, and hcp Co above bcc.", "The gap in r²SCAN is typically 20 to 30% too narrow, by our tests."], "caution": "The crystal's structure or ground state is in some doubt; see the notes after the results.", "values": {"refractive_index_at_long_wavelengths": 1.68, "electronic_permittivity": 2.82, "refractive_index_at_589_nm": 1.7, "refractive_index_at_589_nm_by_polarisation": {"along a": 1.69, "along b": 1.71, "along c": 1.7}, "birefringence_at_long_wavelengths": 0.017, "birefringence_at_589_nm": 0.019, "abbe_number": 53, "onset_of_direct_absorption_at_1_per_μm_eV": 5.27, "onset_above_band_gap_eV": 0.57, "onset_of_direct_absorption_at_10_per_μm_eV": 5.98, "direct_absorption_at_589_nm_per_μm": 0, "efficiency_of_an_ideal_solar_cell_0.5_μm_thick_by_direct_absorption_percent": 0.0}, "measured": ["Measured on Zn2SiO4 (willemite, R-3): refractive index 1.691 (at 589 nm).", "Measured on Zn2SiO4 (willemite, R-3): refractive index 1.691 (single crystal, at 589 nm, in the basal plane).", "Measured on Zn2SiO4 (willemite, R-3): refractive index 1.7181 (at 671 nm, along c).", "Measured on Zn2SiO4 (willemite): refractive index 1.691 (single crystal, at 589 nm, in the basal plane, natural crystal, 1.33% impurities).", "Measured on Zn2SiO4 (R-3): refractive index 1.719 (powder, at 589 nm, along c, grain immersion in white light).", "Measured on Zn2SiO4 (β): refractive index 1.7 (at 589 nm, mean index).", "Measured on Zn2SiO4 (willemite): refractive index 1.719 (single crystal, at 589 nm, along c, natural crystal, 1.33% impurities).", "Measured on Zn2SiO4 (rhombohedral, R-3): size of the birefringence 0.02.", "Measured on Zn2SiO4 (willemite, R-3): size of the birefringence 0.03 (at 589 nm).", "Measured on Zn2SiO4 (β): size of the birefringence 0.009 (at 589 nm)."], "structure": {"cell": {"a": 10.277, "b": 6.659, "c": 5.064}, "sites": [["Zn", "8d", 0.156, 0.0004, 0.1757], ["Si", "4c", 0.4079, 0.25, 0.1768], ["O", "4c", 0.0607, 0.25, 0.2384], ["O", "4c", 0.3877, 0.25, 0.8568], ["O", "8d", 0.1628, 0.5498, 0.7951]], "relaxed_in": "r²SCAN", "starting_structure": "a measured one from the Crystallography Open Database"}, "ground_state": {"method": "r²SCAN", "program": "dft", "energy_above_hull_meV_per_atom": 14, "magnetic_order": "none"}, "notes_on_the_results": {"notes": ["Every transition is moved up by 1.33 eV, which makes the least direct gap 4.71 eV, as in HSE06. That is also its band gap.", "The transition across r²SCAN's least direct gap, at Γ, is forbidden or nearly so: its Kane energy 2|p|²/m is under 0.01 eV. The first transition at that point whose mean Kane energy is 1 eV or more lies 0.57 eV higher.", "Direct absorption that is under 1 per μm, but can still matter in a thick piece, begins at the least direct gap of 4.71 eV.", "The polarisations' onsets lie close together: their spread, from where one reaches 1 per μm to where all do, is 0.01 eV.", "Up to 12 eV, the mean ε₂, smoothed, has a peak of 1.8 at 9.1 eV.", "The onsets share the error of HSE06's gap. In our tests on crystals other than halides to which it gave 4 to 6 eV, HSE06 missed 14 measured band gaps by 0.4 eV on average, nearly always too narrow, and 28 edges of absorption by as much, either way.", "The remaining notes are on the crystal's structure and ground state.", "The crystal lies 14 meV per atom above another structure of this formula, a measured one (COD 9007627) in space group R-3."]}, "run_times": {"this_property": ["HSE06 single point (28 atoms, 18 k-points): 1.9 min on 16 vCPUs (Intel Xeon).", "r²SCAN single point with independent-particle optics, 2 runs (28 atoms, 48 k-points): 18 s (1 k-point for the optics, 43 empty bands) and 6.9 min (78 empty bands) on 4 vCPUs (AMD EPYC).", "Together these used 59 vCPU-minutes."]}}